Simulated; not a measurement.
{"material": "amorphous Ge₄₄Sb₂₀S₃₆", "nominal_atomic_percent": {"Ge": 44.0, "S": 36.0, "Sb": 20.0}, "how_its_cells_were_made": "A learned potential (a NEP) cooled 6 melts of about 100 atoms (starting temperature 1200 K) at 0.7 K/ps, under 0.3 GPa, and another, PET-MAD, annealed them. VASP, in r²SCAN+rVV10 without spin, then relaxed each glass's atoms and volume at 0 K. The melts were cooled under a load, which was chosen to bring six trial glasses near their measured densities. So fast a quench leaves more disorder than a real glass has, and the composition may really crystallise or unmix.", "cell": "Number 3 of 6. One cell's values scatter about the glass's.", "atoms_in_the_cell": {"Ge": 44, "S": 36, "Sb": 20}, "structure": {"method": "A learned potential's quench, last relaxed in r²SCAN+rVV10 by our DFT code.", "cubic_cell_side_angstrom": 13.634, "positions_angstrom": {"Ge": [[0.28, 9.32, 0.47], [7.84, 0.67, 3.31], [7.5, 12.73, 9.97], [5.16, 11.79, 3.1], [8.14, 0.74, 7.39], [4.45, 4.57, 5.44], [3.03, 2.73, 0.24], [0.38, 2.1, 6.47], [7.22, 7.28, 4.8], [6.07, 3.77, 9.28], [5.1, 12.67, 10.84], [8.97, 12.6, 1.87], [1.68, 6.16, 7.49], [3.03, 1.52, 4.26], [7.44, 11.99, 7.18], [9.06, 0.88, 12.53], [9.55, 5.32, 11.35], [9.03, 2.84, 0.44], [1.71, 4.45, 1.68], [9.88, 1.53, 9.14], [8.28, 4.82, 9.31], [9.96, 8.07, 9.13], [12.7, 3.03, 13.09], [8.55, 10.44, 2.92], [9.27, 10.41, 8.26], [11.81, 7.69, 4.78], [8.95, 11.15, 5.23], [1.78, 1.78, 10.99], [3.64, 10.91, 9.94], [11.75, 10.5, 0.47], [6.42, 9.42, 3.52], [3.44, 10.75, 4.74], [7.76, 12.63, 13.43], [6.17, 2.28, 7.24], [5.39, 1.8, 0.1], [11.11, 11.03, 11.8], [1.22, 12.32, 2.93], [0.59, 10.01, 6.14], [11.4, 6.29, 7.86], [12.26, 12.31, 6.81], [1.22, 8.42, 2.84], [11.0, 5.92, 1.49], [5.18, 2.66, 11.35], [12.68, 5.9, 10.05]], "S": [[11.49, 4.17, 11.15], [10.0, 9.48, 6.29], [0.3, 4.89, 13.44], [3.18, 0.06, 2.59], [2.28, 2.42, 7.6], [2.61, 8.82, 5.54], [5.85, 8.75, 6.97], [0.95, 4.96, 9.42], [13.07, 9.62, 4.01], [3.99, 3.34, 3.45], [0.72, 1.66, 4.31], [5.93, 8.62, 1.37], [12.73, 6.01, 3.17], [2.66, 8.03, 8.89], [13.21, 7.44, 6.91], [12.53, 0.88, 7.58], [3.16, 3.72, 11.73], [5.03, 6.55, 4.11], [6.68, 3.78, 5.67], [7.94, 1.49, 10.64], [9.68, 3.64, 8.1], [1.68, 1.02, 13.18], [7.98, 6.88, 8.46], [10.79, 12.07, 8.65], [3.01, 6.37, 0.93], [4.14, 0.97, 10.13], [6.2, 13.33, 4.55], [8.34, 4.83, 13.15], [10.63, 12.78, 5.0], [2.6, 10.35, 2.46], [1.64, 12.13, 5.3], [10.03, 7.54, 11.46], [9.91, 5.19, 5.26], [13.09, 4.14, 6.5], [11.06, 3.26, 1.33], [4.62, 5.37, 8.64]], "Sb": [[3.92, 0.79, 6.69], [1.95, 11.16, 13.04], [8.41, 10.69, 11.74], [8.74, 5.56, 3.12], [1.12, 11.91, 10.33], [11.84, 3.93, 4.4], [6.97, 2.93, 2.14], [4.83, 10.98, 7.35], [13.55, 7.87, 11.8], [11.56, 0.05, 12.08], [10.17, 8.74, 1.67], [5.29, 6.15, 1.69], [5.33, 7.68, 9.11], [4.07, 9.41, 12.13], [9.57, 1.4, 5.22], [5.12, 12.78, 13.56], [8.03, 8.25, 13.39], [2.59, 7.08, 11.22], [11.57, 13.08, 1.35], [12.73, 9.86, 9.92]]}}, "density": {"method": "The volume that VASP's r²SCAN+rVV10 gave after the learned potential's quench.", "known_error": "It was about 4% under the measured density in 32 chalcogenide glasses and films.", "g_per_cm3": 4.45}, "thermal_conductivity": {"method": "Calculated by the harmonic theory of Allen and Feldman, in r²SCAN+rVV10 without spin, by our plane-wave PAW DFT code. That relaxed the cell's atoms again at its volume, to 0.003 eV/Å, and found its force constants by perturbation theory, at 300 eV and Γ. They were interpolated to 4×4×4 wavevectors. The long-ranged forces of the Born charges are left out in this cell, where the filled and empty levels at that k-point, which may be a defect's, lie within 0.5 eV, and the levels there are smeared by 0.05 eV. A mode's diffusivity sums its couplings to the others by the heat flux, and we gave that sum's delta function a Gaussian's standard deviation of 0.49 meV, which is four spacings of the lower half of the modes. The modes have Bose–Einstein statistics, and the structure is frozen at every temperature. Anharmonicity, the long free paths of sound waves, any electrons' heat and a film's interfaces are left out.", "known_error": "It usually reads low, and it failed its check on changes. For about 35 chalcogenide glasses and films at room temperature, it gave a median of about 0.75 of the measured value, and 0.6 to 1.15 for eight in ten. Most bulk selenides read about 0.7, as did Ge₂Sb₂Te₅, the best-measured film, while one laboratory's films and two Te-rich glasses mostly read high. It followed the changes among bulk Ge–Ga–Se glasses, but among like tellurides it did worse than assuming none. Other temperatures are unchecked, and many such glasses soften or crystallise below 600 K.", "at_300_k_w_per_m_k": 0.212, "along_x_y_and_z_at_300_k_w_per_m_k": [0.211, 0.222, 0.205], "by_temperature_w_per_m_k": {"100 K": 0.183, "150 K": 0.199, "200 K": 0.207, "250 K": 0.21, "300 K": 0.212, "400 K": 0.215, "500 K": 0.216, "600 K": 0.216}}, "run_times": ["r²SCAN+rVV10 relaxation, perturbation theory and Allen–Feldman sums in our DFT code (100 atoms): 582 s on 16 vCPUs (AMD EPYC)."]}